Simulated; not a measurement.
{"formula": "Ag2HF3", "space_group": "P-1", "property": "electric field gradients and quadrupole couplings", "method": {"name": "r²SCAN", "program": "dft", "known_error": "In our tests on 74 crystals, 83 quadrupole couplings of various elements lay typically 10% from the measured ones, and within 25% four times in five, though small ones can be far off."}, "notes": ["The gradients are for atoms at rest. Vzz is the tensor's principal value of largest size. A coupling is the size of eQVzz/h, for the isotope's tabulated quadrupole moment Q (Stone, IAEA, INDC(NDS)-0833, 2021). A site's number counts its element's sites in the structure's order.", "Our tests had no ²H.", "The remaining notes are on the crystal's structure and ground state.", "r²SCAN puts Cu's and Ag's filled d levels too high, so such a compound's gap is typically 1 to 2 eV too narrow, and can close."], "caution": "Some of these results are doubtful; see the notes after them.", "structure": {"cell": {"a": 4.693, "b": 4.873, "c": 7.193, "alpha": 84.16, "beta": 72.69, "gamma": 74.08}, "sites": [["Ag", "2i", 0.0414, 0.2198, 0.0951], ["Ag", "2i", 0.2526, 0.2488, 0.4956], ["H", "2i", 0.4062, 0.727, 0.1928], ["F", "2i", 0.21, 0.7466, 0.5963], ["F", "2i", 0.2385, 0.6167, 0.1919], ["F", "2i", 0.4139, 0.1319, 0.8123]], "relaxed_in": "r²SCAN", "starting_structure": "a calculated one from the Alexandria database"}, "values": {"sites": {"Ag1": {"Vzz_1e21_V_per_m2": -12.3, "asymmetry": 0.35}, "Ag2": {"Vzz_1e21_V_per_m2": -4.45, "asymmetry": 0.39}, "H": {"Vzz_1e21_V_per_m2": 1.09, "asymmetry": 0.04, "Vzz_axis": "towards a neighbouring F", "isotope": "2H", "quadrupole_coupling_size_MHz": 0.075, "highest_NQR_line_MHz": 0.057}, "F1": {"Vzz_1e21_V_per_m2": -3.5, "asymmetry": 0.82}, "F2": {"Vzz_1e21_V_per_m2": 12.8, "asymmetry": 0.19}, "F3": {"Vzz_1e21_V_per_m2": 6.48, "asymmetry": 0.99}}}, "ground_state": {"method": "r²SCAN", "program": "dft", "energy_above_hull_meV_per_atom": 38, "magnetic_order": "none"}, "notes_on_the_results": {"notes": ["Where the asymmetry is near 1, Vzz's sign and axis say little."]}, "run_times": {"this_property": ["r²SCAN single point with electric field gradients (12 atoms, 288 k-points): 5 s on 16 vCPUs (AMD EPYC)."]}}